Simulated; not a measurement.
{"title": "Si₃H₈(g) + H* → Si₂H₅* + SiH₄(g), at a surface Si atom that is rebonded to a step on H-covered Si(001)-2×1 with rebonded SB steps", "sort": "exchange with a surface group", "process": "epitaxy on Si from the vapour, or its doping, pretreatment or contamination", "equation": "Si₃H₈(g) + H* → Si₂H₅* + SiH₄(g)", "surface": "H-covered Si(001)-2×1 with rebonded SB steps: a strip of the top layer, three dimers long, that repeats every eight surface spacings. The steps cross its dimer rows, and the lower terrace's first atoms are bonded to their edges. Each dangling bond bears H. The site is a surface Si atom that is rebonded to a step. In the equation, * marks a group on the surface.", "molecules": ["trisilane"], "series": [{"series": "exchange with a surface group, as the face changes (reaction: Si₃H₈(g) + H* → Si₂H₅* + SiH₄(g); crystal: Si; cover of the other sites: H)", "what_changes": "the face", "here": "(001)-2×1 with rebonded SB steps, at a surface Si atom that is rebonded to a step"}, {"series": "exchange with a surface group, as the reaction changes (crystal: Si; face: (001)-2×1 with rebonded SB steps; cover of the other sites: H; at a surface Si atom that is rebonded to a step)", "what_changes": "the reaction", "here": "Si₃H₈(g) + H* → Si₂H₅* + SiH₄(g)"}], "method": {"slab": "The slab has 7 atomic layers, and was built at the bulk's r²SCAN+rVV10 lattice constants. Its lowest two layers are held, as is the underside's ending of H. The top's reconstruction and cover were chosen, and weren't tested against others. For this record DFT relaxed all but the 128 held atoms of the slab's 296 (Si₂₀₄H₉₂), in a periodic cell of 15.37 by 30.75 Å at 90° (4.73 nm²) that is 27.5 Å high.", "dft": "Plane-wave PAW DFT in our DFT code, with a cutoff of 510 eV (around which the plane waves fade out), the single k-point (0.25, 0.25), Gaussian smearing of 0.02 eV and a dipole correction. Each gas is one molecule in a box, at the same cutoff. Structures were converged on r²SCAN+rVV10's own forces, to 0.03 eV/Å unless a doubt says otherwise, by our optimiser, in which a learned potential only chooses the next point. Each energy is then a single point with a search for lower electronic states, magnetic ones included. The values in HSE06-D3(BJ), rev-vdW-DF2, RPBE and ωB97M-V are such single points on r²SCAN+rVV10's structures, and not those methods' own minima or saddles. RPBE has no dispersion term, so can put a state that dispersion binds, as it does a large adsorbed molecule, far too high.", "search": "Paths were searched with the potential PET-MAD (PET-MAD-S 1.6, learned from r²SCAN without spin), with D3(BJ) added. From 2 choices of reacting atoms it relaxed 112 poses with the bonds half made, tried to climb from 16 of them to saddles, and drove the bonds from 10 other starts, and found 4 paths, repeats included. The choices were of these sorts: the two bonds swap partners; the molecule's Si atom gives one of its own H atoms to the leaving group, and takes the surface's. 3 of the lowest paths were then tried in DFT. The record gives one that runs downhill from the gas if there is one, and otherwise the lowest, preferring those without side reactions. Each saddle has a negative curvature in DFT, and was followed down on both sides. A lower path, or another reaction altogether, may exist. Any barrier between the gas and the path's start wasn't searched for in DFT.", "clusters": "A value “on a cluster” is the slab's in ωB97M-V, plus the named method's less ωB97M-V's on H18Si7, which is cut from each structure around the reacting atoms, with H on its 9 cut bonds. A gas is its own cluster. Those runs are our DFT code's, all-electron and scalar-relativistic, with the functionals in x2c-TZVPPall with added diffuse functions, and with no counterpoise correction. CCSD(T) is on restricted Hartree–Fock orbitals, with a frozen core and frozen natural orbitals, in x2c-TZVPPall, and MP2 adds the step to x2c-QZVPPall with diffuse functions, without extrapolating. Whatever the cluster leaves out, such as most of a molecule's binding by dispersion, stays the hybrid's. As a test of the cut, the change from r²SCAN+rVV10 to ωB97M-V in the barrier differs by 0.01 eV between cluster and slab, or 0% of that value.", "zero_point_terms": "They are harmonic, from the vibrations of 16 atoms at and around the reacting bonds, with all the others held. Each is for r²SCAN+rVV10's own states, and needn't suit a method whose value is between others.", "warnings": "The optimiser's points go through the program's interface for dynamics, which can warn of a trajectory's energy whenever the search jumps to an unrelated structure. A real change of electronic state at a given structure shows against its single point, and is then listed as a doubt."}, "known_errors": ["This sort of step hasn't been checked against measurements. Where 17 of our saddles' energies from the gas were set against experiments, mostly for small molecules on silicon and metals, r²SCAN+rVV10 was off by 0.38 eV on average (70% of their mean size), and too low in 16. On the same structures the error was 0.30 eV (55%) in rev-vdW-DF2, 0.28 eV (51%) in RPBE.", "In 94 random steps of this kind, a second search with two to four times the tries found a path more than 0.1 eV lower, or one with no barrier, in 6, where barriers averaged 1.0 eV. Six slower ones hadn't ended, and neither search can find a mechanism that wasn't among its routes.", "On our structures, mostly of non-metals, VASP's single points repeated 133 of r²SCAN+rVV10's barriers to 0.008 eV on average (1% of their mean size), and 159 reaction energies to 0.012 eV (1%). A finer k-mesh moved such values by under 0.01 eV on average (under 1%), and by 0.17 eV at most.", "Energies are electronic ones, extrapolated to no smearing, with no zero-point, thermal or entropy terms and no spin–orbit coupling. They hold for this slab and coverage, and the slab's size wasn't varied for this case."], "reacting_bonds": {"site_and_mechanism": "the molecule's Si atom gives one of its own H atoms to the leaving group, and takes the surface's", "bonds_to_form": ["Si297–Si23", "Si297–H295", "H306–Si298"], "bonds_to_break": ["Si297–Si298", "Si297–H306", "Si23–H295"]}, "outcome": "One saddle was found on the path.", "values": [{"quantity": "barrier", "definition": "The energy of the saddle less that of the path's start.", "eV": {"r²SCAN+rVV10": 1.81, "CCSD(T) on a cluster": 1.87, "HSE06-D3(BJ)": 1.75, "rev-vdW-DF2": 1.67, "RPBE": 1.81, "ωB97M-V": 1.75}, "agreement": "The slab's 4 methods with dispersion span 0.14 eV, or 8% of r²SCAN+rVV10's value.", "zero_point_term_to_add_eV": {"r²SCAN+rVV10": -0.03}}, {"quantity": "saddle's energy from the gas", "definition": "The energy of the saddle less that of the reactants apart. It's negative where the saddle lies below the gas's level.", "eV": {"r²SCAN+rVV10": 1.38, "CCSD(T) on a cluster": 1.3, "HSE06-D3(BJ)": 1.12, "rev-vdW-DF2": 1.21, "RPBE": 2.08, "ωB97M-V": 1.16}, "agreement": "The slab's 4 methods with dispersion agree on the sign, and span 0.26 eV, or 19% of r²SCAN+rVV10's value. RPBE, without dispersion, has the same sign as r²SCAN+rVV10.", "zero_point_term_to_add_eV": {"r²SCAN+rVV10": -0.01}}, {"quantity": "reverse barrier", "definition": "The energy of the saddle less that of the path's end.", "eV": {"r²SCAN+rVV10": 2.02, "CCSD(T) on a cluster": 2.11, "HSE06-D3(BJ)": 2.01, "rev-vdW-DF2": 1.89, "RPBE": 1.88, "ωB97M-V": 1.98}, "agreement": "The slab's 4 methods with dispersion span 0.13 eV, or 6% of r²SCAN+rVV10's value.", "zero_point_term_to_add_eV": {"r²SCAN+rVV10": -0.03}}, {"quantity": "largest rise", "definition": "Each method's own largest rise from one state to a later one, between the reactants and the products, among the states that it calculated. In r²SCAN+rVV10 it's from the path's start to the saddle.", "eV": {"r²SCAN+rVV10": 1.81, "CCSD(T) on a cluster": 1.87, "HSE06-D3(BJ)": 1.75, "rev-vdW-DF2": 1.67, "RPBE": 2.08, "ωB97M-V": 1.75}, "agreement": "The slab's 4 methods with dispersion span 0.14 eV, or 8% of r²SCAN+rVV10's value.", "zero_point_term_to_add_eV": {"r²SCAN+rVV10": -0.03}}, {"quantity": "adsorption energy", "definition": "The energy of the path's start less that of the reactants apart. It's negative where the gas binds, before it reacts. Only places near the reacting sites were searched.", "eV": {"r²SCAN+rVV10": -0.43, "CCSD(T) on a cluster": -0.57, "HSE06-D3(BJ)": -0.63, "rev-vdW-DF2": -0.46, "RPBE": 0.27, "ωB97M-V": -0.59}, "agreement": "The slab's 4 methods with dispersion agree on the sign, and span 0.20 eV, or 47% of r²SCAN+rVV10's value. RPBE, without dispersion, has the opposite sign to r²SCAN+rVV10.", "zero_point_term_to_add_eV": {"r²SCAN+rVV10": 0.02}}, {"quantity": "reaction energy", "definition": "The energy of the products apart less that of the reactants apart. It's negative where the step releases energy. The surface after was relaxed from this path's end, and may not be in its lowest form.", "eV": {"r²SCAN+rVV10": -0.39, "CCSD(T) on a cluster": -0.49, "HSE06-D3(BJ)": -0.54, "rev-vdW-DF2": -0.43, "RPBE": 0.0, "ωB97M-V": -0.48}, "agreement": "The slab's 4 methods with dispersion agree on the sign, and span 0.15 eV, or 38% of r²SCAN+rVV10's value.", "zero_point_term_to_add_eV": {"r²SCAN+rVV10": -0.01}}, {"quantity": "reaction energy before anything leaves", "definition": "The energy of the path's end less that of the reactants apart.", "eV": {"r²SCAN+rVV10": -0.64, "CCSD(T) on a cluster": -0.81, "HSE06-D3(BJ)": -0.89, "rev-vdW-DF2": -0.68, "RPBE": 0.19, "ωB97M-V": -0.81}, "agreement": "The slab's 4 methods with dispersion agree on the sign, and span 0.25 eV, or 39% of r²SCAN+rVV10's value. RPBE, without dispersion, has the opposite sign to r²SCAN+rVV10.", "zero_point_term_to_add_eV": {"r²SCAN+rVV10": 0.03}}, {"quantity": "desorption energy of what leaves", "definition": "The energy of the products apart less that of the path's end. It includes the surface's relaxation afterwards, and no barrier to it was searched for.", "eV": {"r²SCAN+rVV10": 0.25, "CCSD(T) on a cluster": 0.32, "HSE06-D3(BJ)": 0.34, "rev-vdW-DF2": 0.25, "RPBE": -0.2, "ωB97M-V": 0.33}, "agreement": "The slab's 4 methods with dispersion agree on the sign, and span 0.09 eV, or 36% of r²SCAN+rVV10's value. RPBE, without dispersion, has the opposite sign to r²SCAN+rVV10.", "zero_point_term_to_add_eV": {"r²SCAN+rVV10": -0.04}}], "rate_constants": {"about": "log₁₀ of rates in s⁻¹ over one saddle at one site, by harmonic transition-state theory. Each takes its method's energies, and r²SCAN+rVV10's quantum vibrations of the atoms that the zero-point terms cover, with those under 50 cm⁻¹ raised to that. The spread is that of the methods with dispersion. It isn't the whole error, since tunnelling, other paths, anharmonic motion and the other atoms' entropy are left out. None is given where a barrier is too low for the theory, or from a molecule that the method binds by under 3kT. They haven't been checked against measurements, and aren't rates of growth or etching.", "tables": [{"of": "From the gas over the saddle. It's for a free site and an ideal gas at 1 Torr, and holds while adsorbed molecules mostly desorb again. None is given where they would mostly fill the site.", "rates": [{"celsius": 400, "log10_per_second": {"r²SCAN+rVV10": -9.4, "CCSD(T) on a cluster": -8.8, "HSE06-D3(BJ)": -7.5, "rev-vdW-DF2": -8.1, "RPBE": -14.7, "ωB97M-V": -7.8}, "spread_in_decades": 1.9}, {"celsius": 600, "log10_per_second": {"r²SCAN+rVV10": -6.9, "CCSD(T) on a cluster": -6.4, "HSE06-D3(BJ)": -5.4, "rev-vdW-DF2": -5.9, "RPBE": -10.9, "ωB97M-V": -5.7}, "spread_in_decades": 1.5}, {"celsius": 800, "log10_per_second": {"r²SCAN+rVV10": -5.3, "CCSD(T) on a cluster": -4.9, "HSE06-D3(BJ)": -4.1, "rev-vdW-DF2": -4.5, "RPBE": -8.5, "ωB97M-V": -4.3}, "spread_in_decades": 1.2}, {"celsius": 1000, "log10_per_second": {"r²SCAN+rVV10": -4.1, "CCSD(T) on a cluster": -3.8, "HSE06-D3(BJ)": -3.1, "rev-vdW-DF2": -3.4, "RPBE": -6.9, "ωB97M-V": -3.3}, "spread_in_decades": 1.0}]}, {"of": "From the path's start over the saddle. The molecule can desorb instead, so this doesn't rank gases by how readily they react.", "rates": [{"celsius": 400, "log10_per_second": {"r²SCAN+rVV10": -1.0, "CCSD(T) on a cluster": -1.4, "HSE06-D3(BJ)": -0.5, "rev-vdW-DF2": 0.1, "RPBE": null, "ωB97M-V": -0.5}, "spread_in_decades": 1.5}, {"celsius": 600, "log10_per_second": {"r²SCAN+rVV10": 2.1, "CCSD(T) on a cluster": 1.8, "HSE06-D3(BJ)": 2.4, "rev-vdW-DF2": 2.9, "RPBE": null, "ωB97M-V": 2.4}, "spread_in_decades": 1.1}, {"celsius": 800, "log10_per_second": {"r²SCAN+rVV10": 4.0, "CCSD(T) on a cluster": 3.8, "HSE06-D3(BJ)": 4.3, "rev-vdW-DF2": 4.7, "RPBE": null, "ωB97M-V": 4.3}, "spread_in_decades": 0.9}, {"celsius": 1000, "log10_per_second": {"r²SCAN+rVV10": 5.3, "CCSD(T) on a cluster": 5.1, "HSE06-D3(BJ)": 5.6, "rev-vdW-DF2": 5.9, "RPBE": null, "ωB97M-V": 5.6}, "spread_in_decades": 0.8}]}, {"of": "Backwards from the path's end over the saddle. The molecule can desorb instead, so this doesn't rank gases by how readily they react.", "rates": [{"celsius": 400, "log10_per_second": {"r²SCAN+rVV10": -2.9, "CCSD(T) on a cluster": -3.6, "HSE06-D3(BJ)": -2.8, "rev-vdW-DF2": -1.9, "RPBE": null, "ωB97M-V": -2.6}, "spread_in_decades": 1.7}, {"celsius": 600, "log10_per_second": {"r²SCAN+rVV10": null, "CCSD(T) on a cluster": 0.0, "HSE06-D3(BJ)": 0.5, "rev-vdW-DF2": null, "RPBE": null, "ωB97M-V": 0.7}}, {"celsius": 800, "log10_per_second": {"r²SCAN+rVV10": null, "CCSD(T) on a cluster": null, "HSE06-D3(BJ)": 2.7, "rev-vdW-DF2": null, "RPBE": null, "ωB97M-V": 2.8}}]}]}, "states": {"about": "All of these are r²SCAN+rVV10's, unless a key names another method. An atom's number is its place in the cell, and a bonded neighbour is any atom within about 1.3 times the sum of the covalent radii, which at a saddle can be a mere contact. Energies count from the surface before the step, with any arriving gas far away. An imaginary wavenumber is from DFT's curvature along a direction that the optimiser's model gave, so its size is a lower limit. Stiff vibrations are the harmonic ones above 1300 cm⁻¹, of the atoms around the reacting bonds alone. Bader's charges are left out where their basins were doubtful, and on a slab with covalent bonds between like atoms, where their signs can mislead. Löwdin's are on another scale, and are too positive by the electrons that their orbitals miss, as their mean shows. A slab's gap and edges are those of the whole thin slab at its k-points, surface states and underside included, so they aren't the material's own. Those points omit Γ, so they can overstate even the slab's gap, and serve only to compare states. Where a molecule has no bound empty level, its LUMO is a state of its box. The dipole is the whole cell's, and is positive where its positive end is on top.", "in_order": [{"state": "the surface before the step", "is": "a minimum", "lengths_Å": {"Si23–H295": 1.49}, "stiff_vibrations_per_cm": [2156], "bonded_neighbours_Å": {"Si23": "H295 1.49, Si55 2.38, Si54 2.40, Si27 2.50", "H295": "Si23 1.49"}, "loewdin_charges_e": {"Si23": 0.17, "H295": -0.04, "mean of all atoms": 0.04}, "gap_eV": {"r²SCAN+rVV10": 1.42, "HSE06-D3(BJ)": 1.85}, "band_edges_from_the_vacuum_eV": {"r²SCAN+rVV10": {"highest_filled": -5.29, "lowest_empty": -3.87}, "HSE06-D3(BJ)": {"highest_filled": -5.52, "lowest_empty": -3.67}}, "dipole_e_Å": 0.47}, {"state": "the arriving gas", "is": "a molecule of Si₃H₈", "lengths_Å": {"H306–Si298": 3.16, "Si297–Si298": 2.34, "Si297–H306": 1.49}, "stiff_vibrations_per_cm": [2191, 2198, 2209, 2213, 2217, 2218, 2220, 2222], "bonded_neighbours_Å": {"Si297": "H307 1.49, H306 1.49, Si298 2.34, Si302 2.34", "Si298": "H299 1.48, H301 1.49, H300 1.49, Si297 2.34", "H306": "Si297 1.49"}, "loewdin_charges_e": {"Si297": 0.24, "Si298": 0.4, "H306": -0.06, "mean of all atoms": 0.05}, "homo_lumo_gap_eV": {"r²SCAN+rVV10": 6.35, "HSE06-D3(BJ)": 6.88}}, {"state": "the path's start", "is": "a minimum", "energy_eV": -0.43, "lengths_Å": {"Si297–Si23": 4.52, "Si297–H295": 3.25, "H306–Si298": 3.15, "Si297–Si298": 2.34, "Si297–H306": 1.49, "Si23–H295": 1.49}, "bonded_neighbours_Å": {"Si23": "H295 1.49, Si55 2.38, Si54 2.40, Si27 2.50", "H295": "Si23 1.49", "Si297": "H307 1.49, H306 1.49, Si298 2.34, Si302 2.34", "Si298": "H300 1.48, H299 1.48, H301 1.49, Si297 2.34", "H306": "Si297 1.49"}, "loewdin_charges_e": {"Si23": 0.17, "H295": -0.06, "Si297": 0.24, "Si298": 0.39, "H306": -0.05, "mean of all atoms": 0.04}, "gap_eV": {"r²SCAN+rVV10": 1.42, "HSE06-D3(BJ)": 1.86}, "dipole_e_Å": 0.54}, {"state": "the saddle", "is": "a saddle", "energy_eV": 1.38, "lengths_Å": {"Si297–Si23": 3.41, "Si297–H295": 2.21, "H306–Si298": 1.61, "Si297–Si298": 2.78, "Si297–H306": 1.68, "Si23–H295": 1.52}, "angles_deg": {"Si298–Si297–Si23": 119, "H306–Si297–Si23": 150, "H295–Si23–Si297": 29, "Si298–Si297–H295": 137, "H306–Si297–H295": 169, "Si23–H295–Si297": 132, "Si297–Si298–H306": 33, "Si297–H306–Si298": 115}, "imaginary_wavenumber_per_cm": 102, "bonded_neighbours_Å": {"Si23": "H295 1.52, Si55 2.38, Si54 2.39, Si27 2.50", "H295": "Si23 1.52", "Si297": "H307 1.53, H306 1.68, Si302 2.40, Si298 2.78", "Si298": "H301 1.47, H299 1.48, H300 1.49, H306 1.61, Si297 2.78", "H306": "Si298 1.61, Si297 1.68"}, "loewdin_charges_e": {"Si23": 0.2, "H295": -0.07, "Si297": 0.03, "Si298": 0.66, "H306": -0.05, "mean of all atoms": 0.04}, "gap_eV": {"r²SCAN+rVV10": 1.42, "HSE06-D3(BJ)": 1.85}, "dipole_e_Å": 0.45}, {"state": "the path's end", "is": "a minimum", "energy_eV": -0.64, "lengths_Å": {"Si297–Si23": 2.34, "Si297–H295": 1.49, "H306–Si298": 1.48, "Si297–Si298": 4.22, "Si297–H306": 3.75, "Si23–H295": 3.16}, "bonded_neighbours_Å": {"Si23": "Si297 2.34, Si55 2.39, Si54 2.40, Si27 2.51", "H295": "Si297 1.49", "Si297": "H307 1.49, H295 1.49, Si302 2.34, Si23 2.34", "Si298": "H300 1.48, H299 1.48, H306 1.48, H301 1.49", "H306": "Si298 1.48"}, "loewdin_charges_e": {"Si23": 0.03, "H295": -0.06, "Si297": 0.24, "Si298": 0.53, "H306": -0.07, "mean of all atoms": 0.04}, "gap_eV": {"r²SCAN+rVV10": 1.42, "HSE06-D3(BJ)": 1.86}, "dipole_e_Å": 0.5}, {"state": "the surface after the step", "is": "a minimum", "lengths_Å": {"Si297–Si23": 2.34, "Si297–H295": 1.49, "Si23–H295": 3.16}, "stiff_vibrations_per_cm": [2178, 2184, 2189, 2207, 2216], "bonded_neighbours_Å": {"Si23": "Si297 2.34, Si55 2.39, Si54 2.40, Si27 2.51", "H295": "Si297 1.49", "Si297": "H307 1.49, H295 1.49, Si302 2.34, Si23 2.34"}, "loewdin_charges_e": {"Si23": 0.03, "H295": -0.06, "Si297": 0.25, "mean of all atoms": 0.04}, "gap_eV": {"r²SCAN+rVV10": 1.43, "HSE06-D3(BJ)": 1.86}, "band_edges_from_the_vacuum_eV": {"r²SCAN+rVV10": {"highest_filled": -5.28, "lowest_empty": -3.86}, "HSE06-D3(BJ)": {"highest_filled": -5.52, "lowest_empty": -3.66}}, "dipole_e_Å": 0.48}, {"state": "the leaving gas", "is": "a molecule of SiH₄", "lengths_Å": {"H306–Si298": 1.48}, "stiff_vibrations_per_cm": [2237, 2242, 2242, 2243], "bonded_neighbours_Å": {"Si298": "H300 1.48, H299 1.48, H301 1.48, H306 1.48", "H306": "Si298 1.48"}, "loewdin_charges_e": {"Si298": 0.56, "H306": -0.08, "mean of all atoms": 0.05}, "homo_lumo_gap_eV": {"r²SCAN+rVV10": 8.81, "HSE06-D3(BJ)": 9.02}}]}, "structures": {"about": "Positions in Å of the reacting groups and the atoms that hold them, with the vacuum along +z. The slab is periodic in its plane, so two bonded atoms may be printed a cell apart. The minima and saddles are r²SCAN+rVV10's.", "the path's start": "Si23 7.71 10.64 13.73; Si27 7.75 13.14 13.56; Si54 5.76 9.88 12.56; Si55 9.61 9.85 12.53; H295 7.73 10.16 15.14; Si297 7.41 11.21 18.20; Si298 5.68 12.52 17.33; H299 4.35 11.99 17.70; H300 5.81 13.91 17.83; H301 5.78 12.55 15.84; Si302 9.49 12.14 17.64; H303 9.60 12.31 16.17; H304 9.62 13.48 18.27; H305 10.61 11.27 18.10; H306 7.29 11.19 19.69; H307 7.31 9.81 17.71", "the saddle": "Si23 7.73 10.64 13.69; Si27 7.75 13.14 13.56; Si54 5.76 9.87 12.57; Si55 9.63 9.84 12.51; H295 7.78 10.11 15.11; Si297 6.60 10.61 16.92; Si298 5.13 12.77 17.86; H299 3.84 12.51 17.18; H300 4.90 13.11 19.29; H301 5.90 13.85 17.23; Si302 8.55 11.89 17.48; H303 9.25 12.42 16.27; H304 8.33 13.06 18.39; H305 9.52 11.00 18.17; H306 5.69 11.29 18.15; H307 5.97 11.62 15.96", "the path's end": "Si23 7.71 10.62 13.74; Si27 7.75 13.13 13.56; Si54 5.76 9.88 12.56; Si55 9.61 9.86 12.51; H295 8.75 8.55 15.88; Si297 7.93 9.80 15.93; Si298 4.94 12.40 17.38; H299 3.49 12.36 17.11; H300 5.28 13.66 18.09; H301 5.68 12.35 16.09; Si302 9.02 11.43 17.21; H303 9.96 12.20 16.35; H304 8.03 12.40 17.76; H305 9.78 10.84 18.34; H306 5.33 11.24 18.21; H307 6.62 9.47 16.53"}, "run_times": ["relaxations with the learned potential PET-MAD and D3(BJ) (296 atoms): 41 s on 8 vCPUs (AMD EPYC).", "search for the step's paths with the learned potential PET-MAD and D3(BJ) (307 atoms): 9,844 s on 16 vCPUs (Intel Xeon).", "r²SCAN+rVV10 relaxation in our DFT code, with the learned potential PET-MAD choosing the steps, 5 runs (296 to 307 atoms): 177 to 711 s each on 16 vCPUs (AMD EPYC, Intel Xeon).", "a run of our DFT code that needed more memory, 10 runs (296 to 307 atoms): 124 to 317 s each on 16 vCPUs (AMD EPYC, Intel Xeon).", "r²SCAN+rVV10 single point in our DFT code, with a search for lower electronic states, 8 runs (296 to 307 atoms): 185 to 447 s each on 32 vCPUs (AMD EPYC, Intel Xeon).", "r²SCAN+rVV10 relaxation of a molecule in our DFT code, with the learned potential PET-MAD choosing the steps, 2 runs (5 to 11 atoms): 22 to 28 s each on 8 vCPUs (AMD EPYC).", "r²SCAN+rVV10 single point of a molecule in our DFT code, with a search for lower electronic states, 2 runs (5 to 11 atoms): 30 to 31 s each on 8 vCPUs (AMD EPYC).", "r²SCAN+rVV10 search for saddles and their ends in our DFT code, with the learned potential PET-MAD choosing the steps (307 atoms): 3,507 s on 16 vCPUs (AMD EPYC).", "rev-vdW-DF2 single point of a molecule in our DFT code, with a search for lower electronic states, 2 runs (5 to 11 atoms): 13 to 22 s each on 8 vCPUs (AMD EPYC, Intel Xeon).", "RPBE single point of a molecule in our DFT code, with a search for lower electronic states, 2 runs (5 to 11 atoms): 8 to 13 s each on 8 vCPUs (AMD EPYC, Intel Xeon).", "HSE06-D3(BJ) single point of a molecule in our DFT code, with a search for lower electronic states, 2 runs (5 to 11 atoms): 27 to 28 s each on 8 vCPUs (AMD EPYC, Intel Xeon).", "ωB97M-V single point of a molecule in our DFT code, with a search for lower electronic states, 2 runs (5 to 11 atoms): 82 to 118 s each on 8 vCPUs (Intel Xeon).", "rev-vdW-DF2 single point in our DFT code, with a search for lower electronic states (296 atoms): 146 s on 32 vCPUs (AMD EPYC).", "RPBE single point in our DFT code, with a search for lower electronic states (296 atoms): 172 s on 16 vCPUs (AMD EPYC).", "HSE06-D3(BJ) single point in our DFT code, with a search for lower electronic states (296 atoms): 45 s on one H200.", "ωB97M-V single point in our DFT code, with a search for lower electronic states (296 atoms): 269 s on one H200.", "rev-vdW-DF2 single points on 4 structures in our DFT code, with a search for lower electronic states (307 atoms): 721 s on 32 vCPUs (AMD EPYC).", "RPBE single points on 4 structures in our DFT code, with a search for lower electronic states (307 atoms): 1,554 s on 16 vCPUs (Intel Xeon).", "HSE06-D3(BJ) single points on 4 structures in our DFT code, with a search for lower electronic states (307 atoms): 195 s on one H200.", "ωB97M-V single points on 4 structures in our DFT code, with a search for lower electronic states (307 atoms): 1,071 s on one H200.", "r²SCAN+rVV10 force constants by finite differences in our DFT code, 5 runs (296 to 307 atoms): 1,034 to 6,045 s each on 16 vCPUs (AMD EPYC, Intel Xeon).", "r²SCAN+rVV10 force constants by finite differences in our DFT code, 2 runs (5 to 11 atoms): 106 to 328 s each on 8 vCPUs (AMD EPYC, Intel Xeon).", "single points of a molecule or a capped cluster in HSE06-D3(BJ), ωB97M-V, r²SCAN+rVV10, in a triple-zeta basis, in our DFT code, 7 runs (5 to 25 atoms): 5 to 30 s each on 8 vCPUs (AMD EPYC).", "CCSD(T) of a molecule or a capped cluster in a triple-zeta basis, with MP2 in a quadruple-zeta one, in our DFT code, 3 runs (5 to 14 atoms): 7 to 48 s each on 8 vCPUs (AMD EPYC).", "CCSD(T) of a molecule or a capped cluster in a triple-zeta basis, with MP2 in a quadruple-zeta one, in our DFT code, 4 runs (20 to 25 atoms): 83 to 222 s each on 16 vCPUs (AMD EPYC)."]}